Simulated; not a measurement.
{"formula": "MnAsTe", "space_group": "P2_1/c", "property": "relaxed structure and formation energy", "method": {"name": "r²SCAN", "program": "dft", "known_error": "On magnetic metals in our tests, it missed measured formation enthalpies by 0.08 eV per atom and volumes by 2% on average. Its competing phases and elements may have used any of our builds. Put on one zero, their energies agreed within 0.13 meV per atom in nine of ten, but about one magnetic run in fifty ended in another state."}, "notes": ["The values with spin–orbit coupling rest on a further run, with no atom moved and the spins started along c. All the others leave it out.", "The hull is built from a list of measured and predicted phases of these elements, in the same method. Most of those were relaxed by a learned potential and then loosely by DFT, which in a few left the potential's cell as it was.", "In our tests the cohesive energies of 22 transition metals missed by 0.4 eV per atom on average, and a compound carries its elements' errors in proportion.", "The states at the Fermi level are averaged over about 0.1 eV.", "Our list of phases has no other structure of this formula, so none was compared.", "r²SCAN can give a metal moments that are too large, or that the real one lacks, and can choose the wrong order.", "r²SCAN's large moments on Mn made several metals' volumes over 5% too large in our tests."], "values": {"formation_energy_eV_per_atom": -0.302, "energy_above_hull_meV_per_atom": 102, "cohesive_energy_eV_per_atom": 3.09, "band_gap_eV": 0.0, "states_at_fermi_level_per_eV_per_atom": 0.22, "unenhanced_sommerfeld_coefficient_mJ_per_K2_per_mol_of_atoms": 0.52, "density_g_per_cm3": 5.98, "volume_Å3_per_atom": 23.82, "magnetic_order": "ferromagnetic", "kind_of_order_is_decided_in_this_method": true, "net_moment_μB_per_formula_unit": 4.0, "formation_energy_with_spin_orbit_eV_per_atom": -0.299, "band_gap_with_spin_orbit_eV": 0.0, "states_at_fermi_level_with_spin_orbit_per_eV_per_atom": 0.22, "dimensions_of_bonding": 3, "is_polar": false, "nearest_neighbours_Å": {"Mn–As": 2.59, "As–Te": 2.61}, "neighbours": {"Mn": "3 As (1 at 2.59, 1 at 2.60 and 1 at 2.61 Å) and 3 Te (1 at 2.84 and 2 at 2.85 Å) [MnAs₃Te₃ octahedron, angles 83 to 97°]", "As": "3 Mn (1 at 2.59, 1 at 2.60 and 1 at 2.61 Å) and 1 Te at 2.61 Å", "Te": "1 As at 2.61 Å and 3 Mn (1 at 2.84 and 2 at 2.85 Å)"}, "shortest_distances_of_other_pairs_Å": {"Mn–Mn": 3.81}, "lowest_mixture_of_other_formulas": [{"formula": "MnTe", "space_group": "P4/nmm", "share_of_atoms": 0.667, "formation_energy_eV_per_atom": -0.607, "structure_is_from": "our own calculations"}, {"formula": "As", "share_of_atoms": 0.333}], "energy_above_that_mixture_meV_per_atom": 102}, "structure": {"cell": {"a": 6.699, "b": 6.629, "c": 6.697, "beta": 106.04}, "sites": [["Mn", "4e", 0.231, 0.0146, 0.2407], ["As", "4e", 0.1438, 0.1271, 0.854], ["Te", "4e", 0.3386, 0.6135, 0.1631]], "relaxed_in": "r²SCAN", "before_relaxation": {"source": "a guess, made by putting other elements into another crystal's structure, and relaxing or resizing it with learned potentials", "space_group": "P2_1/c", "cell": {"a": 6.692, "b": 6.557, "c": 6.676, "beta": 112.35}, "sites": [["Mn", "4e", 0.2373, 0.0119, 0.2583], ["As", "4e", 0.1353, 0.1382, 0.8715], ["Te", "4e", 0.3337, 0.6064, 0.1859]]}}, "notes_on_the_results": {"notes": ["DFT reaches this structure both by itself and after a learned potential has taken the relaxation's first steps. No distortion of lower symmetry was looked for, except any that an order of spins or orbitals brings, so the crystal may be unstable against one.", "Through its 3 As, Mn shares an edge with 1 Mn, and corners with 4 Mn (Mn–As–Mn 123°). That count leaves out Te.", "The formation energy is relative to antiferromagnetic δ-Mn (lower in r²SCAN than its usual form), black As (not its usual form) and trigonal Te.", "The MnTe in the mixture lies 49 meV per atom below its usual form, which is in space group P6_3/mmc (COD 1537607).", "Its electrons could fill whole bands, but these overlap the next by at least 1.66 eV."]}, "run_times": {"relaxation_and_ground_state": ["The learned potential PET-OMat, first guess at the structure, which DFT may not use (12 atoms): 9 s on 4 vCPUs (Intel Xeon).", "r²SCAN single point, 3 runs (12 atoms): from 39 s (36 k-points, spin-polarised) to 49 s (48 k-points, spin-polarised) on 4 vCPUs (Intel Xeon), summing to 2.2 min.", "r²SCAN single point, 60 runs (spin-polarised): from 14 s (12 atoms, 180 k-points, light settings) to 2.7 min (24 atoms, 180 k-points) on 16 vCPUs, summing to 35 min.", "r²SCAN relaxation, 21 runs (spin-polarised): from 9 s (12 atoms, 48 k-points, 2 steps) to 3.3 min (24 atoms, 90 k-points, 9 steps) on 16 vCPUs, summing to 28 min.", "r²SCAN single point with band energies, 3 runs (12 atoms, 288 k-points, spin-polarised): from 37 s (bands at 20 k-points) to 82 s (bands at 224 k-points) on 16 vCPUs (Intel Xeon), summing to 2.6 min.", "r²SCAN single point with density of states (12 atoms, 72 k-points, 576-point k-mesh for the density of states, spin-polarised): 25 s on 16 vCPUs (Intel Xeon).", "r²SCAN+SOC single point with density of states (12 atoms, 72 k-points, 576-point k-mesh for the density of states): 1.7 min on 16 vCPUs (Intel Xeon).", "Together these used 18 vCPU-hours."]}}